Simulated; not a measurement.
{"formula": "FeSn2(CN)6", "space_group": "P-3", "property": "band gap", "method": {"name": "HSE06, without phonons or spin–orbit coupling, but for the values that name the coupling", "program": "dft", "known_error": "In our tests on eight compounds of Cr, Fe, Co or Ni without moments, HSE06's gap was always wider than the measured one, by 0.5 to 2.3 eV, about as much as it lay above plain r²SCAN's."}, "notes": ["If this gap lies between the filled and the empty d levels of Fe, HSE06 may overstate it, since in pyrite it sets such levels over 1 eV farther apart than GW does (Zhang and Jiang, 2021, Front. Chem. 9, 747972).", "The change that spin–orbit coupling makes to the gap is from HSE06 made self-consistent with it."], "structure": {"cell": {"a": 7.132, "c": 5.217}, "sites": [["Fe", "1a", 0, 0, 0], ["Sn", "2d", "1/3", "2/3", 0.4143], ["C", "6g", 0.0775, 0.2459, 0.8002], ["N", "6g", 0.1217, 0.4038, 0.6859]], "relaxed_in": "r²SCAN+rVV10", "starting_structure": "a calculated one from the Materials Project"}, "values": {"band_gap_eV": 4.75, "gap_type": "indirect", "valence_top_at": "A", "conduction_bottom_at": "M", "least_direct_gap_eV": 4.87, "least_direct_gap_at": "M", "band_gap_with_spin_orbit_eV": 4.71, "least_direct_gap_with_spin_orbit_eV": 4.83}, "ground_state": {"method": "r²SCAN+rVV10", "program": "dft", "energy_above_hull_meV_per_atom": 249, "band_gap_eV": 3.74, "band_gap_with_spin_orbit_eV": 3.71, "magnetic_order": "none"}, "run_times": {"this_property": ["HSE06 single point with band energies, 2 runs (15 atoms): 11 s (18 k-points, bands at 1 k-point) and 25 s (36 k-points, bands at 4 k-points) on 16 vCPUs.", "HSE06+SOC single point with band energies (15 atoms, 18 k-points, bands at 1 k-point): 58 s on 16 vCPUs (AMD EPYC).", "Together these used 25 vCPU-minutes."]}}